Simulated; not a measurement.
{"formula": "Ca3GaAs3", "space_group": "Cmce", "property": "effective masses", "method": {"name": "r²SCAN+rVV10 without spin–orbit coupling or phonons, as the bare bands' conductivity masses, averaged over each edge's carriers at 300 K", "program": "The DFT code and BoltzTraP2 26.3.1", "known_error": "In our tests against HSE06 with spin–orbit coupling, r²SCAN's mean masses were 8% off for the electrons of 12 semiconductors and 13% off for the holes of nine, which were mostly too light."}, "notes": ["A carrier's mass is the harmonic mean over directions.", "The distance to the next band is the least at one k-point, among the states within 0.1 eV of the edge."], "caution": "The crystal's structure or ground state is in some doubt; see the notes after the results.", "structure": {"cell": {"a": 18.429, "b": 6.248, "c": 12.086}, "sites": [["Ca", "8f", 0, 0.1844, 0.146], ["Ca", "16g", 0.1776, 0.1944, 0.8699], ["Ga", "8d", 0.4116, 0, 0], ["As", "8f", 0, 0.2153, 0.3899], ["As", "16g", 0.1616, 0.2212, 0.6245]], "relaxed_in": "r²SCAN+rVV10", "starting_structure": "a calculated one from the Alexandria database"}, "values": {"electron_mass_mₑ": 0.48, "electron_masses_by_direction_mₑ": {"along b": 0.41, "along c": 0.42, "along a": 0.73}, "electron_density_of_states_mass_mₑ": 0.48, "effective_density_of_conduction_states_at_300_K_per_cm3": 8.3e+18, "conduction_bottom_at": "Γ", "distance_to_the_next_conduction_band_eV": 0.4, "hole_mass_mₑ": 0.63, "hole_masses_by_direction_mₑ": {"along c": 0.41, "along b": 0.82, "along a": 0.93}, "hole_density_of_states_mass_mₑ": 0.7, "effective_density_of_valence_states_at_300_K_per_cm3": 1.5e+19, "valence_top_at": "Γ", "distance_to_the_next_valence_band_eV": 0.0}, "ground_state": {"method": "r²SCAN+rVV10", "program": "dft", "energy_above_hull_meV_per_atom": 19, "magnetic_order": "none"}, "notes_on_the_results": {"notes": ["The remaining notes are on the crystal's structure and ground state.", "The crystal lies 19 meV per atom above another structure of this formula, one from the Materials Project in space group Pnma.", "At its size, the gap in r²SCAN+rVV10 is typically 20 to 40% too narrow, by our tests, and can be under half the real one."]}, "run_times": {"this_property": ["r²SCAN+rVV10 single point with band energies, 6 runs (28 atoms, 45 k-points): from 33 s (bands at 28 k-points) to 3.5 min (bands at 320 k-points) on 16 vCPUs (Intel Xeon), summing to 9.7 min.", "BoltzTraP2, band interpolation and Boltzmann transport (28 atoms, 6 bands, 311 irreducible k-points): 6 s on 4 vCPUs (AMD EPYC).", "Together these used 2.6 vCPU-hours."]}}